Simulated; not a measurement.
{"material": "amorphous SiO₂/largely crystalline HfO₂ with an oxide layer of 75% Zr and 25% Sn", "family": "dipole layers between amorphous silica and largely crystalline hafnia", "design": {"dopant": "Zr", "codopant": "Sn", "share": 25}, "added_cations_1e14_per_cm2": {"Sn": 1.81, "Zr": 5.44}, "method": "Learned potentials made this structure. NEP89 quenched the two films, and PET-MAD relaxed them, and then, with every mass set to 25 u, melted the middle of the stack at 5000 K, held it at 3200 K for 4.5 ps, cooled it to 1400 K in 9 ps and then to 100 K, and relaxed it. r²SCAN at 500 eV (PAW, Γ point, dipole correction) then relaxed it for up to 12 steps, towards 0.12 eV/Å. Atoms tagged 0 stayed where the potentials put them, and those tagged 2 moved as one body. The undoped stacks' and crystalline oxides' values were calculated beforehand in the DFT code, with the same PAW files. A threshold shift is the vacuum step of a blank, which is the same stack with a layer of HfO₂, less this stack's.", "check_against_measurements": "This method missed its check: for six elements, differences between mean shifts were 0.32 V off, where 0.25 was allowed and predicting no change gives 0.44. That supports a large change's direction, and not its size. The other quantities are unchecked. No measured shift was compared for Sn. No measured shift was compared for Zr.", "limits": "There is no silicon channel, gate metal or fixed charge, and the layer was put at the interface by hand. The potentials have no explicit long-range electrostatics. PET-MAD's energies favour large dipoles more than r²SCAN's do, so it probably exaggerates differences between layers. The slab's free faces can set its gap. The melt's height is fixed by an assumed volume for each oxide, which the added thickness mostly repeats.", "note": "This is one small glass. Its step scatters from glass to glass by 0.6 to 1.2 V, depending on the layer, so only the mean of many is a prediction. A state's shares are as the DFT code divides it among the atoms, and another division would give other shares.", "zero_of_the_shifts": "The blank only adds HfO₂ to HfO₂, which should shift nothing, yet its vacuum step lies 0.26 ± 0.05 V from that of the stack with no layer, for an unknown cause. So the zero of these shifts is unsure by about that much, and those from the blank were mostly more negative than the measured ones. This layer's mean shift is negative from the blank and positive from the stack with no layer, so the calculation doesn't show which way it moves a threshold.", "threshold_shift_of_all_cells_V": {"mean": -0.15, "standard_error": 0.069, "cells": 124, "mean_from_the_stack_with_no_layer": 0.107}, "r2SCAN": {"vacuum_step_hafnia_less_silica_eV": -0.841, "slab_gap_eV": 2.271, "highest_filled_state_shares": {"Si": 0.01, "O": 0.94, "Hf": 0.05, "Zr": 0.0, "Sn": 0.0}, "lowest_empty_state_shares": {"Si": 0.04, "O": 0.54, "Hf": 0.02, "Zr": 0.06, "Sn": 0.35}, "threshold_shift_V": -0.853, "largest_force_left_eV_per_angstrom": 0.119, "dopants": {"Sn": {"effective_coordination_number": 5.14, "oxygen_bond_angstrom": 2.057, "share_of_its_oxygens_on_Si": 0.56, "share_of_its_oxygens_on_Hf": 0.11}, "Zr": {"effective_coordination_number": 4.61, "oxygen_bond_angstrom": 2.043, "share_of_its_oxygens_on_Si": 0.46, "share_of_its_oxygens_on_Hf": 0.42}}, "Si_O_Si_bridges": 40, "oxygens_on_one_Si": 16, "O_O_bonds": 0}, "structure_from_the_learned_potentials": {"cell_angstrom": [10.5, 10.5, 29.0], "elements": "Si O O O O O Si O O O O O Si Si O Si O O O Si O O O Si O Si Si Si O O Si Si O Si Si Si O O O Si Si O Si O O Si O O O O O Si O Si O O O O Si O Si O Si O O O O O O O O O O O O O O O Hf Hf O O O O O Hf Hf Hf Hf O O O O O O O Hf O Hf Hf O Hf O Hf Hf O O O O O Hf O O O O O O Hf O O O Hf O O Hf Hf O Hf O O Hf O Hf Hf O Hf O O O O O O Hf Hf O Zr O O Zr Zr O Zr O O O O O O O Sn O Zr O O O Sn O Zr", "tags": "110111110011111110000100100001110110001000001000001010101010001011100111111222121221212111212211212222212221112112122112121111122212212211122211111111111111111111111111", "positions_angstrom": [[0.014, 2.241, 11.599], [4.191, 9.074, 14.083], [5.498, 1.942, 7.67], [4.942, 10.14, 10.742], [8.675, 0.192, 14.271], [3.56, 7.869, 9.873], [2.491, 6.824, 9.268], [5.148, 7.833, 11.859], [8.62, 5.064, 6.571], [3.021, 6.167, 7.877], [3.262, 6.536, 14.389], [8.031, 3.968, 10.704], [4.927, 8.554, 10.437], [7.862, 9.31, 14.439], [5.942, 6.998, 14.266], [0.371, 1.496, 16.468], [7.482, 6.215, 11.858], [2.45, 4.68, 5.668], [6.457, 4.384, 7.899], [3.416, 8.642, 6.132], [3.221, 0.674, 7.31], [8.147, 5.981, 9.133], [1.993, 8.897, 6.927], [6.089, 3.212, 6.848], [8.405, 3.825, 18.231], [8.752, 9.887, 7.193], [2.376, 6.126, 6.362], [6.188, 8.374, 7.682], [5.011, 3.895, 5.845], [6.357, 1.943, 11.247], [5.436, 8.325, 13.372], [4.873, 1.215, 11.066], [9.232, 0.253, 5.893], [8.359, 5.575, 10.672], [0.847, 5.316, 11.24], [0.744, 7.982, 7.454], [3.233, 3.182, 7.663], [9.786, 8.64, 7.365], [1.1, 7.627, 8.99], [7.53, 5.58, 7.686], [8.826, 3.444, 6.472], [0.48, 1.343, 7.51], [0.002, 1.269, 5.951], [3.533, 9.895, 5.101], [2.055, 5.583, 10.215], [3.462, 3.5, 6.064], [7.404, 2.807, 6.0], [4.726, 8.61, 7.065], [8.807, 0.345, 8.512], [3.287, 2.171, 5.157], [1.154, 8.729, 13.535], [3.953, 1.818, 8.212], [7.298, 1.972, 16.128], [2.821, 0.724, 5.704], [1.409, 6.111, 12.602], [9.991, 2.781, 5.544], [6.648, 9.406, 13.359], [9.069, 2.975, 8.014], [2.516, 5.364, 13.641], [6.768, 6.92, 7.264], [9.789, 1.638, 8.571], [0.836, 6.633, 6.524], [7.535, 2.918, 11.805], [7.237, 9.408, 7.019], [3.996, 1.786, 9.804], [10.388, 1.759, 10.061], [0.633, 3.758, 11.523], [3.229, 7.18, 5.45], [1.272, 0.677, 5.19], [8.961, 2.125, 12.212], [1.166, 7.36, 18.77], [6.076, 8.383, 9.302], [3.324, 3.48, 18.506], [9.105, 8.774, 20.334], [0.983, 0.237, 15.636], [10.03, 5.296, 23.85], [1.972, 5.302, 23.889], [7.541, 3.553, 22.081], [2.345, 1.561, 18.867], [0.824, 0.046, 23.47], [9.742, 1.34, 17.645], [10.067, 3.545, 21.892], [1.974, 8.795, 23.889], [2.884, 8.493, 16.44], [4.774, 5.308, 23.831], [2.61, 8.802, 18.461], [3.405, 8.8, 22.354], [9.973, 3.703, 19.646], [5.089, 7.001, 19.776], [0.794, 5.228, 20.097], [4.776, 1.807, 23.832], [8.822, 5.297, 20.34], [10.066, 7.047, 21.893], [4.815, 7.052, 21.872], [6.818, 0.068, 18.302], [10.132, 2.601, 15.421], [8.658, 5.303, 22.377], [8.189, 5.095, 15.731], [8.657, 1.803, 22.376], [0.825, 7.048, 23.471], [7.543, 7.055, 22.081], [6.066, 0.056, 23.464], [4.774, 8.805, 23.828], [2.172, 5.472, 18.684], [0.826, 3.547, 23.471], [2.286, 0.048, 22.071], [4.814, 3.551, 21.876], [3.69, 8.753, 20.198], [8.449, 6.752, 18.215], [3.696, 6.981, 18.285], [6.067, 3.554, 23.464], [0.456, 4.54, 17.746], [5.443, 4.99, 16.008], [7.214, 5.305, 23.894], [3.736, 1.758, 20.307], [2.289, 3.551, 22.074], [10.03, 8.804, 23.849], [7.556, 8.671, 17.85], [6.239, 8.624, 19.655], [1.976, 1.797, 23.889], [3.662, 2.278, 15.072], [6.067, 7.055, 23.461], [3.614, 5.328, 20.242], [0.802, 2.162, 19.855], [7.499, 1.982, 18.189], [7.072, 5.26, 17.518], [2.996, 5.214, 16.688], [3.406, 1.8, 22.357], [7.217, 1.807, 23.899], [7.539, 0.057, 22.082], [4.953, 3.544, 19.785], [7.214, 8.806, 23.895], [3.405, 5.302, 22.357], [5.277, 0.023, 19.74], [2.286, 7.05, 22.07], [8.657, 8.806, 22.375], [6.091, 5.276, 19.449], [0.467, 6.669, 15.656], [3.84, 0.066, 18.294], [4.814, 0.053, 21.876], [10.034, 1.797, 23.845], [10.065, 0.044, 21.89], [9.859, 6.943, 19.727], [9.894, 0.08, 19.518], [7.351, 9.047, 15.924], [8.343, 2.098, 14.588], [8.763, 1.768, 20.036], [7.248, 3.55, 13.308], [10.416, 4.815, 15.833], [2.357, 9.494, 14.822], [1.728, 2.171, 17.049], [4.122, 3.527, 16.542], [5.815, 3.298, 17.812], [6.167, 1.905, 19.852], [4.009, 1.489, 12.375], [9.372, 9.36, 18.02], [3.388, 4.342, 12.749], [1.325, 10.24, 19.04], [1.039, 1.557, 12.622], [0.0, 7.206, 13.819], [9.936, 5.982, 10.893], [2.7, 2.563, 13.37], [9.579, 5.411, 13.66], [6.034, 7.103, 17.386], [8.656, 7.928, 13.956], [7.594, 5.821, 13.844], [1.593, 4.298, 14.501], [4.321, 6.725, 16.148]]}, "structure_after_r2SCAN": {"cell_angstrom": [10.5, 10.5, 29.0], "elements": "Si O O O O O Si O O O O O Si Si O Si O O O Si O O O Si O Si Si Si O O Si Si O Si Si Si O O O Si Si O Si O O Si O O O O O Si O Si O O O O Si O Si O Si O O O O O O O O O O O O O O O Hf Hf O O O O O Hf Hf Hf Hf O O O O O O O Hf O Hf Hf O Hf O Hf Hf O O O O O Hf O O O O O O Hf O O O Hf O O Hf Hf O Hf O O Hf O Hf Hf O Hf O O O O O O Hf Hf O Zr O O Zr Zr O Zr O O O O O O O Sn O Zr O O O Sn O Zr", "tags": "110111110011111110000100100001110110001000001000001010101010001011100111111222121221212111212211212222212221112112122112121111122212212211122211111111111111111111111111", "positions_angstrom": [[0.04, 2.115, 11.596], [3.985, 8.865, 13.897], [5.498, 1.942, 7.67], [4.883, 10.037, 10.802], [8.634, -0.153, 14.262], [3.531, 7.817, 9.88], [2.46, 6.783, 9.276], [5.174, 7.662, 11.804], [8.62, 5.064, 6.571], [3.021, 6.167, 7.877], [3.008, 6.472, 14.513], [8.065, 3.807, 10.704], [4.91, 8.47, 10.438], [7.748, 9.014, 14.495], [5.742, 6.738, 14.254], [0.413, 1.094, 16.43], [7.4, 5.987, 11.889], [2.45, 4.68, 5.668], [6.457, 4.384, 7.899], [3.416, 8.642, 6.132], [3.221, 0.674, 7.31], [8.115, 5.906, 9.168], [1.993, 8.897, 6.927], [6.089, 3.212, 6.848], [8.48, 3.444, 18.209], [8.752, 9.887, 7.193], [2.376, 6.126, 6.362], [6.188, 8.374, 7.682], [5.011, 3.895, 5.845], [6.415, 1.762, 11.194], [5.305, 8.099, 13.354], [4.894, 1.122, 11.05], [9.232, 0.253, 5.893], [8.32, 5.428, 10.694], [0.824, 5.19, 11.23], [0.744, 7.982, 7.454], [3.233, 3.182, 7.663], [9.786, 8.64, 7.365], [1.082, 7.602, 8.987], [7.53, 5.58, 7.686], [8.826, 3.444, 6.472], [0.48, 1.343, 7.51], [0.002, 1.269, 5.951], [3.533, 9.895, 5.101], [2.011, 5.53, 10.202], [3.462, 3.5, 6.064], [7.404, 2.807, 6.0], [4.726, 8.61, 7.065], [8.807, 0.345, 8.512], [3.287, 2.171, 5.157], [0.871, 8.435, 13.448], [3.953, 1.818, 8.212], [7.333, 1.628, 16.11], [2.821, 0.724, 5.704], [1.349, 5.896, 12.632], [9.991, 2.781, 5.544], [6.495, 9.187, 13.482], [9.069, 2.975, 8.014], [2.414, 5.213, 13.736], [6.768, 6.92, 7.264], [9.789, 1.638, 8.571], [0.836, 6.633, 6.524], [7.56, 2.746, 11.796], [7.237, 9.408, 7.019], [4.025, 1.713, 9.794], [10.402, 1.68, 10.05], [0.65, 3.627, 11.487], [3.229, 7.18, 5.45], [1.272, 0.677, 5.19], [8.989, 1.964, 12.213], [1.225, 6.96, 18.787], [6.061, 8.37, 9.296], [3.389, 3.092, 18.483], [9.177, 8.37, 20.333], [1.028, -0.182, 15.603], [10.092, 4.888, 23.862], [2.035, 4.894, 23.902], [7.603, 3.145, 22.094], [2.404, 1.17, 18.845], [0.887, -0.362, 23.482], [9.785, 0.954, 17.619], [10.13, 3.137, 21.905], [2.036, 8.387, 23.902], [3.04, 8.152, 16.513], [4.837, 4.9, 23.844], [2.671, 8.412, 18.496], [3.468, 8.392, 22.367], [10.028, 3.293, 19.656], [5.148, 6.623, 19.809], [0.871, 4.797, 20.092], [4.838, 1.399, 23.845], [8.893, 4.892, 20.343], [10.129, 6.639, 21.906], [4.878, 6.644, 21.885], [6.84, -0.295, 18.32], [10.161, 2.228, 15.403], [8.72, 4.895, 22.39], [8.175, 4.79, 15.739], [8.72, 1.395, 22.389], [0.888, 6.64, 23.484], [7.605, 6.647, 22.094], [6.128, -0.352, 23.477], [4.837, 8.397, 23.841], [2.236, 5.075, 18.69], [0.889, 3.139, 23.484], [2.349, -0.36, 22.084], [4.877, 3.143, 21.889], [3.744, 8.344, 20.222], [8.498, 6.377, 18.24], [3.75, 6.575, 18.32], [6.13, 3.146, 23.477], [0.516, 4.204, 17.706], [5.516, 4.67, 15.982], [7.277, 4.897, 23.906], [3.784, 1.378, 20.308], [2.352, 3.143, 22.087], [10.092, 8.396, 23.861], [7.586, 8.309, 17.901], [6.291, 8.253, 19.694], [2.039, 1.389, 23.902], [3.693, 2.042, 15.059], [6.13, 6.647, 23.474], [3.676, 4.922, 20.253], [0.846, 1.739, 19.832], [7.554, 1.601, 18.187], [7.125, 4.898, 17.574], [3.067, 4.866, 16.659], [3.469, 1.392, 22.37], [7.28, 1.399, 23.912], [7.601, -0.351, 22.095], [5.002, 3.162, 19.802], [7.277, 8.398, 23.908], [3.468, 4.894, 22.369], [5.326, -0.338, 19.768], [2.349, 6.642, 22.082], [8.719, 8.398, 22.388], [6.151, 4.897, 19.488], [0.34, 6.405, 15.611], [3.893, -0.32, 18.338], [4.876, -0.355, 21.888], [10.097, 1.389, 23.858], [10.128, -0.364, 21.903], [9.927, 6.544, 19.746], [9.961, -0.304, 19.518], [7.297, 8.747, 15.99], [8.364, 1.765, 14.571], [8.817, 1.38, 20.022], [7.202, 3.313, 13.308], [10.366, 4.518, 15.863], [2.215, 8.85, 14.805], [1.764, 1.759, 17.034], [4.225, 3.2, 16.538], [5.894, 2.954, 17.825], [6.228, 1.54, 19.861], [4.072, 1.481, 12.356], [9.396, 9.003, 18.014], [3.41, 4.243, 12.934], [1.376, 9.844, 19.026], [1.069, 1.415, 12.595], [-0.212, 6.888, 13.762], [9.896, 5.861, 10.937], [2.717, 2.401, 13.408], [9.441, 5.098, 13.606], [6.074, 6.74, 17.438], [8.446, 7.586, 13.996], [7.451, 5.504, 13.87], [1.499, 4.093, 14.525], [4.358, 6.4, 16.21]]}, "run_times": ["melt and quench of 2 cells with the learned potential PET-MAD, 64 runs (168 atoms): 4,384 to 7,392 s each on 4 vCPUs (AMD EPYC).", "r²SCAN relaxation, 128 runs (168 atoms): 112 to 1,447 s each on 16 vCPUs (AMD EPYC, Intel Xeon).", "HSE06 single point, 4 runs (168 atoms): 461 to 690 s each on 16 vCPUs (AMD EPYC, Intel Xeon)."]}